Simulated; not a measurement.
{"step": "AlH(CH3)* → Al(CH3)* + H*", "face": "θ-CuAl₂(101)", "about": "Part of a network of reactions for the thermal atomic layer deposition of CuAl2 on itself. The slab was cut from the crystal at rev-vdW-DF2's lattice (a = 6.044, c = 4.870 Å), and is 6.3 Å thick, with its lowest 42% of atoms held and Al and Cu outermost. In rev-vdW-DF2 its surface energy is 20% above that of the lowest face that was tried, (001), at chemical potentials midway between those of the film's equilibria with its two neighbouring solids. In rev-vdW-DF2's tests of this slab with Cl, CO and an adatom, a finer k-mesh than the energies' moved an energy of adsorption by up to 0.03 eV (2.5%), a wider cell (where the site was the same) by 0.01 eV (1.1%), and more held layers by 0.11 eV (10.4%), where the percentages are of those energies' mean size. By rev-vdW-DF2's static energies this ending would take up more Al even at the film's Al-poor limit, so a lone fragment here binds to a face that would probably be partly covered. The film is taken to be this form of the crystal, though it may grow in another, or be amorphous.", "method": "Plane-wave PAW DFT in our DFT code. rev-vdW-DF2 made the structures and vibrations, from starts that learned potentials proposed, and r²SCAN+rVV10, optB88-vdW and RPBE are single points on those structures. optB88-vdW is close kin to rev-vdW-DF2, so their agreement shows little, and RPBE has no dispersion, so it binds large fragments too weakly. A star marks what is adsorbed. Each fragment is alone in its cell on a clean face, where a film that grows is crowded and rough. Energies are electronic, with no zero-point energy unless they say so. The slab is Al48Cu24, with its lowest 30 atoms held, in a cell of 1.41 nm² by 22.5 Å, with a dipole correction. Its k-mesh is 2×2 shifted for structures and 3×3 shifted for energies, which are extrapolated from a Gaussian smearing of 0.2 eV. Each energy had a search for lower electronic states. rev-vdW-DF2's also tested for a magnet, and the other methods have spin only where it found one. Wavenumbers are with the slab held still, so by the reduced mass the stretch of a bond to one of its atoms is too low, by up to about half where that atom is much the lighter. Reactants and products are each at their lowest found, and apart, from runs that aren't among those timed here. Atoms count as bonded within 1.22 times the sum of their covalent radii plus 0.1 Å, and hollows of different stacking aren't told apart.", "search": "The learned potential PET-MAD began 18 scans and 40 guesses with the bonds half made, and refined the lowest, which it also tried at 24 other places. Another learned potential climbed from 32 copies of the lowest tops. DFT tried 4 of the lowest paths, and a lower one may exist. Moves between sites and conformers are taken to be faster than the step. One calculator jumped between all these structures, which is the likely cause of any warning on its trajectory's energy.", "known_errors": ["Against 15 barriers of small molecules on Ru, Rh, Ir and NiAl, derived from measurements (three are those of functionals that match molecular beams, one of them RPBE), the mean absolute error was 0.41 eV (46% of the mean size) in rev-vdW-DF2, 0.50 (55%) in r²SCAN+rVV10, 0.35 (39%) in optB88-vdW and 0.16 (18%) in RPBE. On average rev-vdW-DF2 put the 7 from the gas 0.56 eV (77%) too low, the 5 splittings on the surface 0.29 eV (31%) too low and the 3 recombinations 0.28 eV (22%) too high. In rev-vdW-DF2, 29 differences between them of over 0.2 eV (0.87 on average) were 58% off, and 86% had the right sign. So rev-vdW-DF2 missed our pass mark (0.2 eV and 25%, with differences under 50% off and 85% right in sign). RPBE met it. Trends between faces are barely tested. No measured case had a halogen, a precursor or a large ligand, or was on Mo or a silicide.", "In all 26 whole reactions that were checked against tabulated enthalpies (of metal halides, carbonyls and RuO₄), all four methods put the way from the gaseous precursor to the film too far uphill, by a mean 1.6 to 1.9 eV a molecule (47% to 57% of the mean size). Their spread doesn't show this error, and how it's shared among the steps is unknown.", "A random 162 steps were searched again on PET-MAD alone, about three times as hard and from another seed. In rev-vdW-DF2 its top was over 0.1 eV lower (about 14% of a typical barrier) in 24, and that much higher in 11. Only 10 of the lower ones were converged saddles that lead to the products, and those were at most 0.5 eV lower.", "As a test of the program alone, VASP made r²SCAN+rVV10 single points on the same structures for 1099 steps of smaller fragments without spin. Its barriers differed from our DFT code's by a mean 0.004 eV (0.6% of their mean size), and by at most 0.03."], "outcome": "The top is a saddle that was converged on DFT's forces, with a negative curvature along its mode. DFT relaxations from its two sides gave the structures before and after it. Those could stop at 0.05 eV/Å, so either may be a shelf and no true minimum.", "top_above_the_reactants_eV": {"rev-vdW-DF2": 0.31, "r²SCAN+rVV10": 0.19, "optB88-vdW": 0.38, "RPBE": 0.27, "range": "0.19 eV, 66% of their mean size (0.19 eV without RPBE)"}, "reaction_energy_eV": {"rev-vdW-DF2": -0.14, "r²SCAN+rVV10": -0.33, "optB88-vdW": -0.05, "RPBE": -0.21, "range": "0.28 eV, 153% of their mean size (0.28 eV without RPBE)", "signs": "agree"}, "rates": {"about": "By transition-state theory, at kT/h over the highest in free energy of the top and the two sides, with no tunnelling, diffusion or count of equivalent paths. Where two fragments meet, a constant is per site, and is to be multiplied by both coverages. The adsorbate's atoms vibrate harmonically on a rigid slab, with imaginary modes and those under 50 cm⁻¹ raised to that, which understates the entropy of what is loosely bound.", "°C": [200, 300, 400], "forward": {"rev-vdW-DF2_zero_point_change_to_the_top_eV": -0.06, "rev-vdW-DF2_prefactor_over_the_top_at_300_°C_per_s": "1.0e+13", "log10_rate_constant_per_s": {"rev-vdW-DF2": [10.3, 10.8, 11.2], "r²SCAN+rVV10": [11.5, 11.8, 12.1], "optB88-vdW": [9.5, 10.1, 10.6], "RPBE": [10.7, 11.1, 11.5], "range": [2.0, 1.7, 1.5], "range_without_RPBE": [2.0, 1.7, 1.5]}}, "backward": {"rev-vdW-DF2_zero_point_change_to_the_top_eV": -0.05, "rev-vdW-DF2_prefactor_over_the_top_at_300_°C_per_s": "6.7e+12", "log10_rate_constant_per_s": {"rev-vdW-DF2": [8.6, 9.4, 9.9], "r²SCAN+rVV10": [7.7, 8.6, 9.3], "optB88-vdW": [8.7, 9.4, 10.0], "RPBE": [8.2, 9.0, 9.6], "range": [1.0, 0.8, 0.7], "range_without_RPBE": [1.0, 0.8, 0.7]}}}, "in_rev-vdW-DF2": {"apart": {"AlH(CH3)*": "Al to 2 Al and 1 Cu; H to 1 Al", "Al(CH3)*": "Al to 5 Al and 1 Cu", "H*": "H to 1 Al and 1 Cu"}, "along_the_path": {"before": {"eV_against_the_top_on_the_structures_mesh": -0.24, "parting_Al1–H6_Å": 1.74, "bonded": "Al to 4 Al and 1 Cu; H to 1 Al"}, "top": {"eV_against_the_top_on_the_structures_mesh": 0.0, "parting_Al1–H6_Å": 2.24, "bonded": "Al to 5 Al and 1 Cu; H to 1 Al"}, "after": {"eV_against_the_top_on_the_structures_mesh": -0.38, "parting_Al1–H6_Å": 3.53, "bonded": "Al to 5 Al and 1 Cu; H to 1 Al and 1 Cu"}}, "at_the_top": {"bonds_to_the_slab_Å": {"Al1–Cu(s)": [2.49], "Al1–Al(s)": [2.77, 2.91, 2.94, 2.99, 3.14], "H6–Al(s)": [1.7]}, "own_bonds_Å": {"Al1–C2": 1.97, "C2–H3": 1.1, "C2–H4": 1.1, "C2–H5": 1.1}, "bader_charge_e": -0.14, "bader_charges_e": {"Al1": 1.27, "C2": -0.7, "H3": 0.01, "H4": 0.01, "H5": 0.01, "H6": -0.73}, "work_function_eV": {"clean": 4.6, "with_it": 4.5}, "d_band_centre_of_the_bonded_atoms_when_clean_eV": -3.3, "largest_move_of_a_slab_atom_Å": 0.24, "wavenumbers_cm-1": "556i 55 86 105 118 135 192 412 606 623 643 1150 1388 1392 1416 2931 3014 3024", "structure_Å": "Al1 0.00 0.00 1.01; C2 -0.35 -0.02 2.95; H3 0.19 0.80 3.44; H4 -1.42 0.08 3.17; H5 0.01 -0.98 3.38; H6 -1.01 -2.00 0.95; Al(s) 0.14 0.16 -1.89; Al(s) -1.84 1.64 -0.59; Al(s) 1.25 -2.24 -0.80; Cu(s) 2.16 0.08 -0.23; Al(s) 1.00 2.36 -0.06; Al(s) -2.22 -1.61 -0.17"}}, "run_times": ["a search for a fragment's poses with the learned potential PET-MAD (78 atoms): 140 s on 16 vCPUs (AMD EPYC).", "a search for a step's saddles with the learned potential PET-MAD (78 atoms): 377 s on 16 vCPUs (Intel Xeon).", "rev-vdW-DF2 search for a saddle and its ends in our DFT code, with the learned potential PET-MAD choosing the steps, 2 runs (78 atoms): 514 to 600 s each on 16 vCPUs (AMD EPYC, Intel Xeon).", "rev-vdW-DF2 relaxation of a slab in our DFT code (72 atoms): 53 s on 16 vCPUs (Intel Xeon).", "rev-vdW-DF2 single point on a slab in our DFT code, with a search for lower electronic states, 3 runs (72 to 78 atoms): 18 to 390 s each on 16 vCPUs (AMD EPYC, Intel Xeon).", "r²SCAN+rVV10 single point on a slab in our DFT code, with a search for lower electronic states, 2 runs (72 to 78 atoms): 152 to 155 s each on 16 vCPUs (AMD EPYC, Intel Xeon).", "optB88-vdW single point on a slab in our DFT code, with a search for lower electronic states, 2 runs (72 to 78 atoms): 28 to 54 s each on 16 vCPUs (AMD EPYC).", "RPBE single point on a slab in our DFT code, with a search for lower electronic states, 2 runs (72 to 78 atoms): 21 to 43 s each on 16 vCPUs (AMD EPYC, Intel Xeon).", "searches for saddles and their ends with a learned potential, and not DFT (78 atoms): 6 s on one shared H100.", "rev-vdW-DF2 force constants of an adsorbate by finite differences in our DFT code (78 atoms): 783 s on 16 vCPUs (Intel Xeon)."]}